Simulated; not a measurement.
{"formula": "PdHg4", "space_group": "Im-3m", "property": "plasma frequency and Fermi velocity", "method": {"name": "r²SCAN", "program": "The DFT code and BoltzTraP2 26.3.1", "known_error": "In our tests on 28 metals, its plasma frequencies missed the measured ones by 13% in the median and were mostly too high, most of all in the magnets Fe and FeSn, at 1.7 and 2.6 times the measured."}, "notes": ["BoltzTraP2 interpolated the bands from 2925 irreducible k-points. The sums over the Fermi surface are at 300 K, without spin–orbit coupling. The plasma frequency is Drude's, unscreened. All electrons are taken to have one mean free path λ, which isn't calculated. Correlations that make electrons heavier are left out."], "structure": {"cell": {"a": 6.282}, "sites": [["Pd", "2a", 0, 0, 0], ["Hg", "8c", 0.25, 0.25, 0.25]], "relaxed_in": "r²SCAN", "starting_structure": "a calculated one, made by putting other elements into a structure from the Materials Project or the Crystallography Open Database and relaxing it with the learned potential PET-OMat"}, "values": {"plasma_frequency_eV": 4.15, "rms_fermi_velocity_1e5_m_per_s": 8.61, "resistivity_times_mean_free_path_1e-16_ohm_m2": 25.2}, "ground_state": {"method": "r²SCAN", "program": "dft", "energy_above_hull_meV_per_atom": 0, "magnetic_order": "none"}, "notes_on_the_results": {"notes": ["On their own k-mesh, these sums have 0.22 states per eV and atom at the Fermi level."]}, "run_times": {"this_property": ["r²SCAN single point with band energies, 8 runs (5 atoms, 7×7×7 k-mesh): from 11 s (bands at 165 k-points) to 39 s (bands at 320 k-points) on 4 vCPUs (Intel Xeon), summing to 3.6 min.", "r²SCAN single point with band energies, 4 runs (5 atoms, 7×7×7 k-mesh): from 5 s (bands at 413 k-points) to 23 s (bands at 1,462 k-points) on 16 vCPUs, summing to 57 s.", "BoltzTraP2, band interpolation and Boltzmann transport, 6 runs (5 atoms, 5 bands): from 8 s (35 irreducible k-points) to 1.8 min (2,925 irreducible k-points) on 4 vCPUs (AMD EPYC), summing to 2.9 min.", "Together these used 41 vCPU-minutes."]}}